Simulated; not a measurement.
{"film": "amorphous In–Zn oxide (In:Zn = 1:1)", "defect": "an oxygen vacancy", "method": "Plane-wave PAW DFT in VASP 6.6.1, with the potentials In_d, Ga_d_GW, Zn, O and H, at 450 eV, in a periodic amorphous cell of about 72 metal atoms, made self-consistent at the one k-point (¼, ¼, ¼). Each run begins with a rough one in PBEsol, which in a charged cell gives a BRMIX warning, as it starts from neutral atoms. Every run is a single point at a structure that r²SCAN relaxed in our DFT code, in a cell that a learned potential had quenched. A defect's structure is a minimum from a search about one site. It needn't be the lowest there, nor its charge the stable one. The cell has one defect for about 100 O, and a uniform background cancels any charge. Its O are matched to the perfect film's by the least movement, which also names any vacant site, and a distance from the defect is from the nearest of that site and its H. The O K edge is the absorption of X-rays by one O's 1s electron, in the dipole approximation, as the mean of three polarisations. The cell is made self-consistent, without spin, with a whole 1s electron or half of one taken from that O and from the cell, in the meta-GGA r²SCAN or LAK. With that density held, the empty levels are found at four special k-points. A line's energy is its level, plus the cost in total energy of the whole hole in the same functional, plus one constant for each method, which puts crystalline ZnO's highest peak at 537.6 eV, the median of seven published spectra, which span 1.1 eV. Lines are Gaussians, 1 eV wide at half height, and there are no vibrations or excitations of a second electron. Everything is for 528 to 548 eV. The edge is where the cross-section first reaches 0.25 Mb, the mean energy is weighted by it, and a peak is a maximum that stands out by 3% of the highest. An initial-state shift is the depth of r²SCAN's 1s level with no hole, less the mean in the perfect cell. For that, the levels of the half of the atoms that lie furthest from the defect are aligned with the perfect cell's. The O is the hydroxyl's, or at a vacancy the one within 4 Å whose level the vacancy changes most, up or down. It's compared with the O at the same site of the perfect film. A film's spectrum would be the mean over all its O. In, Ga and Zn count as bonded to O within 2.65, 2.35 and 2.5 Å, and to H within 2.45, 2.2 and 2.25, and H to O within 1.3.", "film's_making": "The film is modelled by 7 cubic, periodic and stoichiometric cells of 162 atoms, with no surface and no hydrogen of their own. A learned potential cooled each from a melt, at 10 K/ps from 1,900 to 700 K, at no pressure. 5 more of this film's cells were dropped for beginning to crystallise. r²SCAN relaxed the cells to zero pressure, though a cube keeps a shear stress of about 1 GPa, and aged them: it put a vacancy (neutral, and +2) or a proton at each O, or a hydride beside each metal atom, relaxed, undid that and relaxed again, and kept any form that was over 0.04 eV lower with no O–O or metal–metal bond. A wider search can still find lower ones. A sputtered or ALD film isn't made so, and its structure may differ.", "known_errors": "At three sites in r²SCAN with a whole hole, a 3×3×3 mesh in place of the four k-points changed the cross-section by 1% on average, and moved the edge and peaks by at most 0.1 eV, though a faint peak can come or go. No larger cell was tried, and no second code has repeated a spectrum.", "lab_check": "Six measured peaks of crystalline β-Ga₂O₃, In₂O₃ and Mg(OH)₂ were compared with our nearest ones. On the scale that we had fixed beforehand, from the highest peaks of ZnO and MgO, r²SCAN's with a whole hole were 1.0 eV off on average, or 30% of the peaks' spacing, which misses our bar of 15%. That matched different peaks of MgO, so after seeing the spectra we set the scale here on ZnO alone. On it the miss is 0.5 eV (15%) with a whole hole in either functional, which is no fresh test. Half a hole does as well on the oxides, but gives no separate first peak in the hydroxide. The heights weren't checked, and we found no measured spectrum of a film like these or of a defect.", "series": "O K edges: oxygen vacancies in amorphous In–Zn oxide (In:Zn = 1:1)", "cell": {"name": "cell 7, site 147", "atoms_with_no_defect": "In36 Zn36 O90", "side_Å": 12.81, "film's_density_g/cm³": 6.32}, "charge": "0", "metals_about_the_vacant_site_in_the_perfect_film": "InZn2", "atoms_within_4_Å_of_the_defect_or_described_below,_by_their_numbers_in_this_cell,_xyz_in_Å": "the vacant site: 0.00 0.00 0.00; Zn 37: 0.35 -1.20 -0.69; Zn 52: -1.55 0.59 -0.18; In 2: 1.53 0.88 0.70; O 103: 2.11 -1.98 0.03; O 102: 0.44 1.54 2.41; O 73: -1.50 2.39 -1.07; O 141: -0.76 -2.70 -1.32; O 81: 1.25 -1.48 -2.54; O 106: 1.81 2.75 -0.30; O 129: -2.84 1.31 1.16; O 110: -2.98 0.08 -1.52; O 127: 1.26 -1.11 2.91; Zn 56: -1.55 1.41 2.69; Zn 54: -0.50 -1.87 2.89; Zn 65: -2.53 -1.76 -1.71; O 116: 3.43 0.41 -0.78; Zn 64: 3.02 -1.25 -1.62; Zn 50: -0.04 3.62 -0.51; Zn 60: -1.99 1.43 -2.75; Zn 38: 0.73 -0.03 -3.66; O 132: -1.69 -0.41 3.31; O 87: 3.28 0.67 1.93; Zn 71: 2.85 1.89 -1.90; O 79: 1.46 1.71 -3.22; In 0: 3.04 -1.65 2.00", "O": "atom 102", "is": "the most changed O within 4 Å", "neighbours_(and_how_many_O_each_metal_has)": "Zn at 1.91 Å (4 O), Zn at 2.00 Å (4 O), Zn at 2.01 Å (4 O), In at 2.13 Å (4 O)", "from_the_defect_Å": 2.89, "in_the_perfect_film": "Zn at 1.90 Å (4 O), Zn at 1.98 Å (4 O), Zn at 2.00 Å (4 O), In at 2.13 Å (5 O)", "moved_from_there_Å": 0.11, "initial-state_shift_in_r²SCAN_eV": 0.06, "of_which_the_change_from_the_perfect_film_eV": 0.15, "absorption_in_the_perfect_film": {"cross-section_in_Mb_at_every_0.5_eV_from_528_eV": {"r²SCAN, whole hole": "0.00 0.00 0.00 0.00 0.00 0.01 0.04 0.10 0.18 0.31 0.50 0.65 0.74 0.83 0.93 0.92 0.92 0.92 0.90 1.00 1.04 0.93 0.73 0.58 0.51 0.44 0.40 0.39 0.42 0.44 0.43 0.42 0.38 0.34 0.31 0.31 0.32 0.33 0.35 0.38 0.37", "r²SCAN, half a hole": "0.00 0.00 0.00 0.00 0.02 0.04 0.08 0.14 0.22 0.35 0.46 0.56 0.67 0.77 0.89 0.91 0.91 0.95 1.05 1.20 1.29 1.18 0.97 0.84 0.70 0.59 0.53 0.52 0.56 0.55 0.55 0.51 0.46 0.40 0.37 0.37 0.37 0.39 0.42 0.43 0.42", "LAK, whole hole": "0.00 0.00 0.00 0.00 0.00 0.02 0.05 0.10 0.19 0.32 0.51 0.65 0.73 0.83 0.93 0.91 0.90 0.88 0.85 0.96 0.99 0.89 0.71 0.56 0.49 0.42 0.38 0.37 0.40 0.43 0.41 0.40 0.36 0.33 0.30 0.30 0.31 0.32 0.34 0.37 0.36"}, "peaks_in_eV_(and_Mb)": {"r²SCAN, whole hole": "535.2 (0.94), 537.8 (1.05), 542.4 (0.44)", "r²SCAN, half a hole": "538.0 (1.29), 542.1 (0.56)", "LAK, whole hole": "535.1 (0.93), 537.8 (0.99), 542.4 (0.43)"}, "edge_eV": {"r²SCAN, whole hole": 532.3, "r²SCAN, half a hole": 532.11, "LAK, whole hole": 532.27}, "mean_energy_eV": {"r²SCAN, whole hole": 538.7, "r²SCAN, half a hole": 538.99, "LAK, whole hole": 538.66}}, "absorption_with_the_defect": {"cross-section_in_Mb_at_every_0.5_eV_from_528_eV": {"r²SCAN, whole hole": "0.00 0.00 0.00 0.00 0.01 0.04 0.13 0.21 0.21 0.29 0.41 0.52 0.72 0.97 1.01 0.90 0.92 0.93 0.94 1.00 0.94 0.77 0.63 0.52 0.46 0.43 0.42 0.41 0.42 0.43 0.42 0.40 0.37 0.35 0.35 0.36 0.36 0.34 0.34 0.37 0.37", "r²SCAN, half a hole": "0.00 0.00 0.00 0.01 0.05 0.13 0.22 0.22 0.25 0.33 0.37 0.49 0.72 0.93 0.96 0.91 0.89 1.01 1.15 1.22 1.17 1.05 0.86 0.70 0.60 0.56 0.54 0.53 0.54 0.53 0.51 0.47 0.45 0.44 0.43 0.43 0.39 0.38 0.41 0.42 0.42", "LAK, whole hole": "0.00 0.00 0.00 0.00 0.01 0.05 0.15 0.20 0.21 0.30 0.42 0.54 0.73 0.96 0.98 0.88 0.90 0.89 0.90 0.96 0.87 0.73 0.60 0.50 0.44 0.42 0.40 0.39 0.40 0.42 0.41 0.38 0.35 0.34 0.35 0.36 0.35 0.32 0.33 0.37 0.37"}, "peaks_in_eV_(and_Mb)": {"r²SCAN, whole hole": "534.8 (1.03), 537.5 (1.01)", "r²SCAN, half a hole": "534.8 (0.96), 537.5 (1.22)", "LAK, whole hole": "534.7 (1.01), 537.5 (0.96)"}, "edge_eV": {"r²SCAN, whole hole": 532.33, "r²SCAN, half a hole": 531.99, "LAK, whole hole": 532.3}, "mean_energy_eV": {"r²SCAN, whole hole": 538.66, "r²SCAN, half a hole": 538.84, "LAK, whole hole": 538.62}}, "change_from_the_perfect_film_eV": {"edge": {"r²SCAN, whole hole": 0.02, "r²SCAN, half a hole": -0.12, "LAK, whole hole": 0.04}, "mean energy": {"r²SCAN, whole hole": -0.04, "r²SCAN, half a hole": -0.14, "LAK, whole hole": -0.03}}, "run_times": ["r²SCAN ground state, with core levels and field gradients, in VASP, 2 runs (161 to 162 atoms): 557 to 746 s each on 16 vCPUs (AMD EPYC, Intel Xeon).", "r²SCAN single point with a core hole, and its absorption at that density, in VASP, 2 runs (161 to 162 atoms): 1,953 to 2,157 s each on 16 vCPUs (AMD EPYC).", "r²SCAN single point with half a core hole, and its absorption at that density, in VASP, 2 runs (161 to 162 atoms): 1,809 to 2,554 s each on 16 vCPUs (AMD EPYC, Intel Xeon).", "LAK single point with a core hole, and its absorption at that density, in VASP, 2 runs (161 to 162 atoms): 1,246 to 2,099 s each on 16 vCPUs (AMD EPYC).", "LAK ground state, with core levels and field gradients, in VASP, 2 runs (161 to 162 atoms): 666 to 999 s each on 16 vCPUs (AMD EPYC, Intel Xeon)."]}